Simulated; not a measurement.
{"fragment": "Ta(NH2)I4", "formula": "TaH2NI4", "face": "ε-TaN(10-11)", "about": "Part of a network of reactions for the thermal atomic layer deposition of TaN on itself. The slab was cut from the crystal at rev-vdW-DF2's lattice (a = 5.210, c = 2.913 Å), and is 9.2 Å thick, with its lowest 58% of atoms held and N outermost. In rev-vdW-DF2 it had the lowest surface energy of 12 endings with the film's own formula, of 4 low-index faces that aren't polar, each in its smallest cell. In rev-vdW-DF2's tests of this slab with Cl, CO and an adatom, a finer k-mesh than the energies' moved an energy of adsorption by up to 0.02 eV (0.7%), a wider cell (where the site was the same) by 0.006 eV (0.3%), and more held layers by 0.03 eV (1.1%), where the percentages are of those energies' mean size. Vibrations are taken on a rigid slab, so by the reduced mass the stretch of a bond to one of its N, other than H's, can be a quarter or more too low. The film is taken to be this form of the crystal, though it may grow in another, or be amorphous.", "method": "Plane-wave PAW DFT. rev-vdW-DF2 made the structures and vibrations, from starts that learned potentials proposed, and r²SCAN+rVV10, optB88-vdW and RPBE are single points on those structures. optB88-vdW is close kin to rev-vdW-DF2, so their agreement shows little, and RPBE has no dispersion, so it binds large fragments too weakly. A star marks what is adsorbed. Each fragment is alone in its cell on a clean face, where a film that grows is crowded and rough. Energies are electronic, with no zero-point energy unless they say so. The slab is Ta48N48, with its lowest 56 atoms held, in a cell of 1.12 nm² by 27.5 Å, with a dipole correction. Its k-mesh is 2×2 shifted for structures and 3×3 shifted for energies, which are extrapolated from a Gaussian smearing of 0.2 eV. Each energy had a search for lower electronic states. rev-vdW-DF2's also tested for a magnet, and the other methods have spin only where it found one. Free molecules and solids were relaxed in rev-vdW-DF2 too, in cells and meshes of their own, and each method has one cutoff for them and the slab. Atoms count as bonded within 1.22 times the sum of their covalent radii plus 0.1 Å, and hollows of different stacking aren't told apart. Wavenumbers are with the slab held still, so by the reduced mass the stretch of a bond to one of its atoms is too low, by up to about half where that atom is much the lighter.", "search": "The learned potential PET-MAD relaxed 112 starts, which were made by docking it at random sites. It then tried 96 changes to the lowest. Another learned potential relaxed 144 more starts. DFT relaxed 4 of the proposed structures.", "known_errors": ["Against 9 binding energies of H, O and small molecules on Ru, Rh and Ir, derived from measurements, the mean absolute error was 0.33 eV (29% of the mean size) in rev-vdW-DF2, 0.49 (43%) in r²SCAN+rVV10, 0.33 (29%) in optB88-vdW and 0.29 (25%) in RPBE. In rev-vdW-DF2, all of them were too strong. RPBE's error is mostly that of NH₃ and two alkanes, which it binds too weakly or not at all. In rev-vdW-DF2, 7 differences between them of over 0.2 eV (0.61 on average) were 25% off, and 100% had the right sign. So rev-vdW-DF2 missed our pass mark (0.2 eV and 25%, with differences under 50% off and 85% right in sign). Trends between faces are barely tested. No measured case had a halogen, a precursor or a large ligand, or was on Mo or a compound.", "In all 26 whole reactions that were checked against tabulated enthalpies (of metal halides, carbonyls and RuO₄), all four methods put the way from the gaseous precursor to the film too far uphill, by a mean 1.6 to 1.9 eV a molecule (47% to 57% of the mean size). Their spread doesn't show this error, and how it's shared among the steps is unknown.", "A random 75 early fragments were searched again, about three times as hard and from another seed. In rev-vdW-DF2 that found a state over 0.1 eV lower (3% of a mean formation energy) in 6 of them, by at most 0.8 eV. The larger ones among them had had about 50 to 65 starts on PET-MAD, where later ones have 112."], "first_starts_that_became_something_else_on_PET-MAD": {"Ta(NH2)I2* + 2 I*": 48, "Ta(NH2)I3* + I*": 43, "Ta(NH2)I* + 3 I*": 5, "TaI4* + NH2*": 1, "others": 2}, "formation_energy_eV": {"reaction": "Ta(solid) + 4 HI(g) + NH3(g) → Ta(NH2)I4* + 2.5 H2(g)", "rev-vdW-DF2": -8.95, "r²SCAN+rVV10": -9.67, "optB88-vdW": -9.34, "RPBE": -6.42, "range": "3.25 eV, 38% of their mean size (0.72 eV without RPBE)", "signs": "agree"}, "in_rev-vdW-DF2": {"bonded": "Ta to 1 N and 3 Ta; I to 2 Ta (×2); I to 1 Ta; N to 1 Ta", "bonds_to_the_slab_Å": {"Ta1–N(s)": [2.03], "Ta1–Ta(s)": [2.8, 3.45, 3.63], "I2–Ta(s)": [2.89, 3.08], "I3–Ta(s)": [2.82], "I5–Ta(s)": [2.81, 3.37], "N6–Ta(s)": [2.31]}, "own_bonds_Å": {"Ta1–I2": 3.24, "Ta1–I3": 3.0, "Ta1–I4": 2.83, "Ta1–I5": 2.87, "Ta1–N6": 2.23, "N6–H7": 1.03, "N6–H8": 1.03}, "bader_charge_e": -0.74, "bader_charges_e": {"Ta1": 1.65, "I2": -0.46, "I3": -0.47, "I4": -0.51, "I5": -0.43, "N6": -1.23, "H7": 0.36, "H8": 0.34}, "work_function_eV": {"clean": 4.28, "with_it": 4.85}, "d_band_centre_of_the_bonded_atoms_when_clean_eV": 0.9, "largest_move_of_a_slab_atom_Å": 0.19, "wavenumbers_cm-1": "29 35 40 43 56 66 70 75 88 112 114 122 133 141 178 255 372 385 511 826 876 1501 3310 3376", "poses_and_their_eV_above_it_on_the_structures_mesh": [["Ta to 1 N and 3 Ta; I to 2 Ta (×2); I to 1 Ta; N to 1 Ta", 0.0], ["Ta to 1 N and 2 Ta; I to 1 Ta (×3); N to 2 Ta", 0.63]], "structure_Å": "Ta1 0.00 0.00 1.47; I2 2.92 -1.37 1.74; I3 -1.75 -2.29 2.31; I4 0.36 0.33 4.26; I5 -2.37 1.56 1.89; N6 1.37 1.75 1.40; H7 0.93 2.51 1.94; H8 2.22 1.53 1.94; Ta(s) -0.17 0.12 -1.33; Ta(s) -1.45 -2.44 -0.49; Ta(s) -1.44 2.69 -0.51; N(s) 0.28 -1.44 0.06; Ta(s) 1.76 -2.54 -0.86; Ta(s) 3.97 0.08 -0.53; Ta(s) -3.64 0.08 -0.85; Ta(s) 1.74 2.63 -0.71"}, "doubts": ["Some of these results are doubtful; see the notes after them."], "notes_on_the_results": {"doubts": ["In DFT 2 of its 4 starts didn't stay whole, and the lowest of those became Ta(NH2)I3* + I*, so this minimum may be a high and short-lived one, whose energy is no guide to how strongly the face binds it."]}, "run_times": ["a search for a fragment's poses with the learned potential PET-MAD (104 atoms): 830 s on 16 vCPUs (Intel Xeon).", "relaxations with a learned potential, and not DFT (104 atoms): 33 s on one shared H100.", "rev-vdW-DF2 relaxation of a slab, 5 runs (96 to 104 atoms): 72 to 545 s each on 16 vCPUs (AMD EPYC).", "rev-vdW-DF2 single point on a slab, with a search for lower electronic states, 3 runs (96 to 104 atoms): 88 to 674 s each on 16 vCPUs (AMD EPYC, Intel Xeon).", "r²SCAN+rVV10 single point on a slab, with a search for lower electronic states, 2 runs (96 to 104 atoms): 280 to 646 s each on 16 vCPUs (AMD EPYC, Intel Xeon).", "optB88-vdW single point on a slab, with a search for lower electronic states, 2 runs (96 to 104 atoms): 127 to 215 s each on 16 vCPUs (Intel Xeon).", "RPBE single point on a slab, with a search for lower electronic states, 2 runs (96 to 104 atoms): 103 to 110 s each on 16 vCPUs (AMD EPYC, Intel Xeon).", "rev-vdW-DF2 force constants of an adsorbate by finite differences in the DFT code, 2 runs (104 atoms): 624 to 1,398 s each on 16 vCPUs (AMD EPYC, Intel Xeon)."]}